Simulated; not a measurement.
{"formula": "TiS2Cl2", "space_group": "C2/m", "property": "spin–orbit splittings at the band edges", "method": {"name": "r²SCAN with spin–orbit coupling", "program": "dft", "known_error": "In our tests on 11 semiconductors with no atom heavier than tellurium, r²SCAN's split-off energies were typically 5% under the measured ones (in Carrier and Wei, arXiv:cond-mat/0403409), while its gaps are usually too narrow, and its spin splittings have had only one test against measurement (Sakano et al., arXiv:1205.3005)."}, "notes": ["The bands, and so the gap, were made self-consistent with spin–orbit coupling, with no atom moved.", "The crystal has an inversion, which with time reversal keeps every level twofold, so no band's spins are split.", "Coordinates of k are in the reciprocal axes of the conventional cell."], "caution": "The crystal's structure or ground state is in some doubt; see the notes after the results.", "structure": {"cell": {"a": 6.213, "b": 11.277, "c": 6.584, "beta": 113.09}, "sites": [["Ti", "4g", 0, 0.1434, 0], ["S", "4i", 0.1448, 0, 0.3176], ["S", "4i", 0.324, 0, 0.1199], ["Cl", "8j", 0.2718, 0.2874, 0.2338]], "relaxed_in": "r²SCAN+rVV10", "starting_structure": "a calculated one from the Alexandria database"}, "values": {"r²SCAN_gap_without_the_coupling_eV": 1.08, "r²SCAN_gap_with_the_coupling_eV": 1.08, "valence_top_at": "near k = (0.46, 0.04, −0.54)", "conduction_bottom_at": "near k = (0.17, 0, −0.19)", "valence_spin_splitting_meV": 0, "valence_spin_splitting_coefficient_α_eV_Å": 0, "conduction_spin_splitting_meV": 0, "conduction_spin_splitting_coefficient_α_eV_Å": 0}, "ground_state": {"method": "r²SCAN+rVV10", "program": "dft", "energy_above_hull_meV_per_atom": 9, "magnetic_order": "none"}, "notes_on_the_results": {"notes": ["Without the coupling, neither edge is a threefold level that lies clear of the other bands, so no split-off energy is given.", "The remaining notes are on the crystal's structure and ground state.", "At its size, the gap in r²SCAN+rVV10 is typically 20 to 40% too narrow, by our tests, and can be under half the real one."]}, "run_times": {"this_property": ["r²SCAN single point, 2 runs (10 atoms): 10 s (48 k-points) and 20 s (192 k-points) on 4 vCPUs (Intel Xeon).", "r²SCAN single point with band energies (10 atoms, 48 k-points, bands at 120 k-points): 8 s on 16 vCPUs (Intel Xeon).", "r²SCAN single point with band energies, 2 runs (10 atoms, 48 k-points): 12 s (bands at 17 k-points) and 23 s (bands at 58 k-points) on 4 vCPUs (Intel Xeon).", "r²SCAN+SOC single point with band energies (10 atoms, 48 k-points, with a search for the band edges over many further k-points): 7 s on 16 vCPUs (Intel Xeon).", "Together these used 8.3 vCPU-minutes."]}}